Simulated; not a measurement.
{"formula": "KHg2FeCl8", "space_group": "P-1", "property": "magnetic ground state among collinear orders", "method": {"name": "r²SCAN+U+rVV10 (U = 2.5 eV on Fe)", "program": "dft", "known_error": "On oxides and halides with a U in our tests, it told rightly whether a magnet has a net moment or is an antiferromagnet in 158 of 184, missed measured ordered moments by 0.3 μB on average, and gave an order to 10 of 11 that really have none. Its competing phases and elements may have used any of our builds. Put on one zero, their energies agreed within 0.13 meV per atom in nine of ten, but about one magnetic run in fifty ended in another state."}, "notes": ["The moments are spins alone, and a site's is that within a sphere whose radius is about 0.4 of its atom's shortest bond.", "A label such as Cl1 counts that element's sites, in the structure's order.", "The values with spin–orbit coupling rest on a further run, with no atom moved and the spins started along c. All the others leave it out.", "In our tests on five chlorides and bromides, the gap in r²SCAN with a U was up to 1.5 eV too narrow."], "caution": "Some of these results are doubtful; see the notes after them.", "values": {"magnetic_order": "antiferromagnetic", "kind_of_order_is_decided_in_this_method": true, "net_moment_μB_per_formula_unit": 0.0, "site_moments_μB": {"Fe": [4.04, -4.04], "Cl1": [0.09, -0.09], "Cl2": [0.12, -0.12], "Cl3": [0.09, -0.09]}, "with_spin_orbit": {"sizes_of_spin_moments_μB": {"Fe": 4.04}}, "without_it_on_the_same_k_points": {"sizes_of_spin_moments_μB": {"Fe": 4.04}}, "list_of_orders": [{"order": "the ground state's order (spins opposed in all of the Fe–Fe pairs at 6.30 Å, none at 6.49 Å and all at 8.36 Å)", "energy_meV_per_magnetic_atom": -3.8}, {"order": "spins opposed in all of the Fe–Fe pairs at 6.30 Å, all at 6.49 Å and all at 8.36 Å", "energy_meV_per_magnetic_atom": -3.4}, {"order": "spins opposed in all of the Fe–Fe pairs at 6.30 Å, none at 6.49 Å and none at 8.36 Å", "energy_meV_per_magnetic_atom": -2.5}, {"order": "spins opposed in none of the Fe–Fe pairs at 6.30 Å, all at 6.49 Å and all at 8.36 Å", "energy_meV_per_magnetic_atom": -2.3}, {"order": "parallel spins", "energy_meV_per_magnetic_atom": 0}]}, "structure": {"cell": {"a": 6.304, "b": 6.494, "c": 8.553, "alpha": 114.18, "beta": 90.7, "gamma": 98.99}, "sites": [["K", "1a", 0, 0, 0], ["Hg", "2i", 0.497, 0.2422, 0.7775], ["Fe", "1b", 0, 0, 0.5], ["Cl", "2i", 0.0732, 0.7125, 0.2237], ["Cl", "2i", 0.1615, 0.8202, 0.6424], ["Cl", "2i", 0.3458, 0.2372, 0.5103], ["Cl", "2i", 0.4788, 0.2744, 0.0703]], "relaxed_in": "r²SCAN+U+rVV10 (U = 2.5 eV on Fe)", "starting_structure": "a calculated one from the Alexandria database"}, "ground_state": {"method": "r²SCAN+U+rVV10", "program": "dft", "energy_above_hull_meV_per_atom": 48}, "notes_on_the_results": {"notes": ["By their coarse meshes of k-points, the list's energies can be several meV off.", "The crystal's relaxation moved far from the starting structure.", "Spins are opposed in all of the Fe–Fe pairs at 6.30 Å and in none at 6.49 Å. The spins form alternating (1 0 −1) layers, 5.1 Å apart. With its spins parallel, the net moment is 5.00 μB per formula unit, which counts the spin outside the spheres too.", "This is the lowest state found from 13 collinear starts. The list's distances and energies, per Fe, are from rougher runs with fewer k-points, on the structure relaxed from parallel spins. With the full k-points, and relaxed only where that promised a gain, this state lies 3.8 meV per Fe below parallel spins. Relaxing this order promised next to no gain, so its structure is the one to which the parallel start relaxed. The list leaves out further states, from −2.0 up."]}}